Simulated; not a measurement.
{"formula": "K2TlYO4", "space_group": "P2/m", "property": "band gap", "method": {"name": "HSE06, without phonons or spin–orbit coupling, but for the values that name the coupling", "program": "dft", "known_error": "In our tests on 150 semiconductors to which it gave 1 to 4 eV, HSE06 missed the measured gap by 0.3 eV on average, and was up to about 1 eV too narrow in ionic ones."}, "notes": ["The change that spin–orbit coupling makes to the gap is from HSE06 made self-consistent with it.", "Coordinates of k are in the reciprocal axes of the conventional cell."], "values": {"band_gap_eV": 2.64, "gap_type": "indirect", "valence_top_at": "zone-boundary point k = (0.5, 0, 0)", "conduction_bottom_at": "Γ", "least_direct_gap_eV": 2.89, "least_direct_gap_at": "Γ", "band_gap_with_spin_orbit_eV": 2.63, "least_direct_gap_with_spin_orbit_eV": 2.86}, "structure": {"cell": {"a": 5.946, "b": 3.448, "c": 6.526, "beta": 108.31}, "sites": [["K", "1a", 0, 0, 0], ["K", "1e", 0.5, 0.5, 0], ["Tl", "1f", 0, 0.5, 0.5], ["Y", "1g", 0.5, 0, 0.5], ["O", "2m", 0.2329, 0, 0.694], ["O", "2n", 0.2787, 0.5, 0.3064]], "relaxed_in": "r²SCAN", "starting_structure": "a calculated one from the Alexandria database"}, "ground_state": {"method": "r²SCAN", "program": "dft", "energy_above_hull_meV_per_atom": 21, "band_gap_eV": 1.83, "band_gap_with_spin_orbit_eV": 1.82, "magnetic_order": "none"}, "run_times": {"this_property": ["HSE06 single point with band energies, 2 runs (8 atoms): 7 s (45 k-points, bands at 1 k-point) and 12 s (80 k-points, bands at 6 k-points) on 16 vCPUs (Intel Xeon).", "HSE06+SOC single point with band energies (8 atoms, 45 k-points, bands at 1 k-point): 47 s on 16 vCPUs (Intel Xeon).", "Together these used 18 vCPU-minutes."]}}